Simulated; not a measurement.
{"property": "core-level binding energies and their shifts (XPS)", "surface": "amorphous SiO₂ with 4.1 F per nm²", "species": "Mo(NtBu)2(NMe2)2 (bis(tert-butylimido)bis(dimethylamido)molybdenum), adsorbed whole. 1 of its N is bonded to 1 Si of the surface.", "structure_from": "r²SCAN+rVV10 in our DFT code relaxed it, after a search with a learned potential. It's the lowest structure found in which the adsorbate stays whole, and its reactions, which may lead lower, weren't searched for. In that functional it lies at -0.97 eV from the clean slab and the free adsorbate.", "series": ["Core levels after adsorption of compounds of Mo on amorphous SiO₂ with 4.1 F per nm², changing the ligands", "Core levels after adsorption of Mo(NtBu)2(NMe2)2 on amorphous SiO₂, changing how the surface is ended"], "slab": "The slab was cut from a glass that the learned potential PET-MAD-S 1.6 quenched from the melt, and that r²SCAN+rVV10 relaxed to zero stress. Its lower part is held, and the cut bonds there are capped with H or OH. That potential chose which silanols to condense, and annealed the top, and r²SCAN+rVV10 then chose among several forms. F took the place of every silanol's OH, and one Si bears two. Here its cell has 54 O, 29 Si, 36 H, 6 F, Mo, 12 C and 4 N in all, on 1.45 nm², which makes 0.69 of the added species per nm². This is one patch of 1.5 nm² of one glass, whose sites differ from each other and from other patches'. It has strained small rings, and hollows about 5 Å deep. Its highest filled level lies at its back. The clean face is metastable, as a rearranged form of a slab of 95 atoms lies about 1.6 eV lower in r²SCAN+rVV10.", "definition": "A binding energy is the energy that takes one electron out of that atom's core shell, with the other electrons relaxed and the nuclei held, as in the main line of an X-ray photoelectron spectrum (XPS). It counts from the clean face's vacuum level, with the substrate's own lines held where they are on the clean face, as spectra are aligned in practice. A measured spectrum counts from the sample's Fermi level, and so lies several eV lower, so it's the distances between the lines here, the substrate's included, that compare with one. A shift is this line less the other, so that a positive one is a higher binding energy. Its initial-state part is the change in the depth of the shell's Kohn–Sham level without a hole, and its final-state part is the rest, which is negative where the hole is better screened. Satellites, multiplets and vibrations are left out.", "method": "Plane-wave PAW DFT in VASP 6.6.1, in r²SCAN, HSE06 and PBEsol, all on that one structure, with a cutoff of 450 eV, real-space projectors, Gaussian smearing of 0.05 eV, the Γ point, and the Coulomb kernel cut off across the vacuum. The PAW files are O, Si_GW, H, F, Mo_sv, C and N_GW. Each energy is the difference of two self-consistent total energies, with and without the hole (ΔSCF). The hole is spherical and has no spin, and the rest of the core is frozen. The runs have no spin. The electron leaves the slab. Our own classical correction turns the thin slab, with a hole in every cell, into a thick solid with one hole. It treats the hole as a charge in a layered dielectric (after Komsa and Pasquarello, Phys. Rev. Lett. 110, 095505, 2013), whose permittivity is the slab's own answer to a field in r²SCAN. With a hole the bands' fillings are held, with few or no empty bands, so VASP's warnings of too few bands and of their order are expected. The energy is minimised until a step gains under 3 meV, or for at most 16 steps (twice, if those still gain over 30), in PBEsol from the ground state's orbitals, and then in each other functional from the last one's. That aims at the state which grows out of the ground state, though where the hole pulls an empty level down, electrons can drift into it. Charges are Bader's, from critic2, and count the hole's own. They're only a rough guide to a shift, since a hole makes its atom's basin swell, and the border between two atoms of one element moves easily. So a species' gain of Bader electrons overstates what the hole draws from the slab, most of all where its atom is bonded to the surface. A bond here is a distance within about 0.4 Å of the sum of two covalent radii.", "scale": "", "known_errors": "Our lab check was on OH, water and small molecules on oxides, half of them on TiO₂. r²SCAN missed 14 measured shifts between two lines of one element in one sample by 0.30 eV on average, or 11% of their mean size (HSE06 by 0.31 eV and PBEsol by 0.29 eV), and by 1.1 at most, and had the right sign in 14 of the 14 of 0.2 eV or more. It missed 4 distances between lines of unlike elements by 0.34 eV on average, or 0.16% (HSE06 by 0.26 eV and PBEsol by 0.53 eV), and by 0.5 at most. That met our own marks. It had no case like this one, with such a species on this sort of substrate, so these values' errors may be larger. A transition metal's own line in a compound is less sure: r²SCAN missed 6 measured shifts of Ti, Cr, Fe and Co between gases by 0.45 eV on average, or 18% (HSE06 by 0.30 eV). The scale of Mo is set in a metallic crystal, and carries over to other materials less well. On such scales r²SCAN's binding energies of gases were off from measurements by -0.1 to +0.1 eV for Sn, -1.2 to -0.3 eV for Ti, -1.1 to -0.3 eV for Cr, +0.3 to +0.4 eV for Fe and +0.2 to +0.9 eV for Co (at most 0.3%), and no other element was tested. A distance between such a line and another element's has that error too, and shifts between like compounds should be surer. On the molecules by which we chose the PAW files, r²SCAN's shifts differed on average from those of all-electron PySCF, whose whole core relaxes, by 0.17 eV for Mo (3%; 4 molecules; 0.04 eV in the final-state part alone), 0.04 eV for N (1%; 8 molecules; 0.02 eV in the final-state part alone), 0.05 eV for C (1%; 10 molecules; 0.03 eV in the final-state part alone), 0.18 eV for Si (7%; 6 molecules; 0.11 eV in the final-state part alone) and 0.03 eV for O (2%; 8 molecules; 0.05 eV in the final-state part alone). In tests on a few insulators and semiconductors, a line moved by 0.03 eV on average and 0.16 at most with the holes twice as far apart, at the same coverage (21 holes, in PBEsol); by 0.03 eV on average and 0.10 at most with a thicker slab (9 holes, in PBEsol); by 0.01 eV on average and 0.08 at most with a finer k-mesh (15 holes, in PBEsol); by 0.03 eV on average and 0.13 at most with a cutoff of 600 eV and exact projectors (9 holes, in r²SCAN). Between our thin slabs of one compound, the distance of the substrate's own lines from each other varies by up to about 0.4 eV (0.7 in SrTiO₃). No shift of a surface species from a free molecule was checked against measurements, and such a one also has the error of the face's vacuum level. The lines are for this coverage, and include the field of the species in the other cells. In three PBEsol tests outside metals, a quarter of the coverage moved a line by 0.14 to 0.37 eV, or 14 to 27% of the species' change to the vacuum level. A line also depends on its structure: bonds 0.02 Å shorter moved one molecule's Hf 4f by 0.22 eV.", "substrate": {"about": "Its own lines are of a hole on one atom near the clean slab's middle, which is only 5 Å under its outermost atoms, moved by their initial-state shifts to the mean of that element's atoms there.", "binding_energy_eV": {"Si 2p3/2": {"r²SCAN": 109.51, "HSE06": 109.57, "PBEsol": 109.25}, "O 1s": {"r²SCAN": 538.8, "HSE06": 538.8, "PBEsol": 538.77}}, "standard_deviation_of_those_atoms'_levels_in_r²SCAN_eV": {"Si": 0.17, "O": 0.17}, "electronic_permittivity_in_the_slab's_middle_in_r²SCAN": 2.3, "change_of_the_vacuum_level_from_the_clean_face's_in_r²SCAN_eV": -1.29}, "lines": [{"line": "Mo 3d5/2", "atom": "Mo1", "which_is": "Mo in Mo(NtBu)2(NMe2)2, bonded to 4 N", "atoms_like_it_with_itself": 1, "bond_lengths_ang": {"N": [1.74, 1.75, 1.95, 2.22]}, "height_over_the_clean_face's_outermost_heavy_atom_ang": 1.3, "binding_energy_eV": {"r²SCAN": 236.25, "HSE06": 236.82, "PBEsol": 235.87}, "shifts": [{"from": "free Mo(NtBu)2(NMe2)2's Mo bonded to 4 N", "eV": {"r²SCAN": 1.07, "HSE06": 1.07, "PBEsol": 1.03}, "initial-state_part_in_r²SCAN_eV": 1.61, "final-state_part_in_r²SCAN_eV": -0.54}], "in_r²SCAN": {"bader_charge_without_and_with_the_hole_e": [2.21, 1.87], "species'_gain_of_bader_electrons_with_the_hole": 0.07, "correction_for_the_hole's_images_already_included_eV": 2.55}}, {"line": "N 1s", "atom": "N2", "which_is": "N in Mo(NtBu)2(NMe2)2, bonded to 2 C and Mo, and to Si of the surface", "atoms_like_it_with_itself": 1, "bond_lengths_ang": {"C": [1.48, 1.48], "Mo": [2.22], "surface Si": [1.93]}, "height_over_the_clean_face's_outermost_heavy_atom_ang": 1.0, "binding_energy_eV": {"r²SCAN": 404.89, "HSE06": 405.05, "PBEsol": 405.02}, "shifts": [{"from": "free Mo(NtBu)2(NMe2)2's N bonded to 2 C and Mo", "eV": {"r²SCAN": 1.82, "HSE06": 1.93, "PBEsol": 1.77}, "initial-state_part_in_r²SCAN_eV": 2.12, "final-state_part_in_r²SCAN_eV": -0.3}], "in_r²SCAN": {"bader_charge_without_and_with_the_hole_e": [-1.38, -1.27], "species'_gain_of_bader_electrons_with_the_hole": 0.12, "correction_for_the_hole's_images_already_included_eV": 2.49}}, {"line": "C 1s", "atom": "C3", "which_is": "C in Mo(NtBu)2(NMe2)2, bonded to 3 H and N", "atoms_like_it_with_itself": 4, "bond_lengths_ang": {"H": [1.09, 1.1, 1.1], "N": [1.45]}, "height_over_the_clean_face's_outermost_heavy_atom_ang": 0.6, "binding_energy_eV": {"r²SCAN": 291.27, "HSE06": 291.29, "PBEsol": 291.2}, "shifts": [{"from": "free Mo(NtBu)2(NMe2)2's C bonded to 3 H and N", "eV": {"r²SCAN": 0.51, "HSE06": 0.52, "PBEsol": 0.47}, "initial-state_part_in_r²SCAN_eV": 1.16, "final-state_part_in_r²SCAN_eV": -0.65}], "in_r²SCAN": {"bader_charge_without_and_with_the_hole_e": [0.34, -0.77], "species'_gain_of_bader_electrons_with_the_hole": 0.04, "range_of_the_like_atoms'_initial-state_shifts_from_this_one_eV": [-0.14, 0.34], "correction_for_the_hole's_images_already_included_eV": 2.48}}, {"line": "N 1s", "atom": "N4", "which_is": "N in Mo(NtBu)2(NMe2)2, bonded to 2 C and Mo", "atoms_like_it_with_itself": 1, "bond_lengths_ang": {"C": [1.45, 1.46], "Mo": [1.95]}, "height_over_the_clean_face's_outermost_heavy_atom_ang": 0.2, "binding_energy_eV": {"r²SCAN": 403.94, "HSE06": 403.99, "PBEsol": 404.09}, "shifts": [{"from": "free Mo(NtBu)2(NMe2)2's N bonded to 2 C and Mo", "eV": {"r²SCAN": 0.88, "HSE06": 0.87, "PBEsol": 0.84}, "initial-state_part_in_r²SCAN_eV": 1.61, "final-state_part_in_r²SCAN_eV": -0.73}], "in_r²SCAN": {"bader_charge_without_and_with_the_hole_e": [-1.17, -1.16], "species'_gain_of_bader_electrons_with_the_hole": 0.06, "correction_for_the_hole's_images_already_included_eV": 2.49}}, {"line": "N 1s", "atom": "N5", "which_is": "N in Mo(NtBu)2(NMe2)2, bonded to C and Mo", "atoms_like_it_with_itself": 2, "bond_lengths_ang": {"C": [1.44], "Mo": [1.74]}, "height_over_the_clean_face's_outermost_heavy_atom_ang": 1.4, "binding_energy_eV": {"r²SCAN": 403.16, "HSE06": 403.3, "PBEsol": 403.31}, "shifts": [{"from": "free Mo(NtBu)2(NMe2)2's N bonded to C and Mo", "eV": {"r²SCAN": 1.09, "HSE06": 1.1, "PBEsol": 1.02}, "initial-state_part_in_r²SCAN_eV": 1.61, "final-state_part_in_r²SCAN_eV": -0.52}], "in_r²SCAN": {"bader_charge_without_and_with_the_hole_e": [-1.12, -1.06], "species'_gain_of_bader_electrons_with_the_hole": 0.07, "correction_for_the_hole's_images_already_included_eV": 2.54}}, {"line": "C 1s", "atom": "C6", "which_is": "C in Mo(NtBu)2(NMe2)2, bonded to N and 3 C", "atoms_like_it_with_itself": 2, "bond_lengths_ang": {"N": [1.44], "C": [1.53, 1.53, 1.54]}, "height_over_the_clean_face's_outermost_heavy_atom_ang": 1.7, "binding_energy_eV": {"r²SCAN": 291.77, "HSE06": 291.89, "PBEsol": 291.83}, "shifts": [{"from": "free Mo(NtBu)2(NMe2)2's C bonded to N and 3 C", "eV": {"r²SCAN": 0.78, "HSE06": 0.8, "PBEsol": 0.72}, "initial-state_part_in_r²SCAN_eV": 1.29, "final-state_part_in_r²SCAN_eV": -0.51}], "in_r²SCAN": {"bader_charge_without_and_with_the_hole_e": [0.45, -0.67], "species'_gain_of_bader_electrons_with_the_hole": 0.05, "range_of_the_like_atoms'_initial-state_shifts_from_this_one_eV": [0.0, 0.13], "correction_for_the_hole's_images_already_included_eV": 2.55}}, {"line": "C 1s", "atom": "C7", "which_is": "C in Mo(NtBu)2(NMe2)2, bonded to 3 H and C", "atoms_like_it_with_itself": 6, "bond_lengths_ang": {"H": [1.09, 1.09, 1.09], "C": [1.53]}, "height_over_the_clean_face's_outermost_heavy_atom_ang": 2.5, "binding_energy_eV": {"r²SCAN": 290.64, "HSE06": 290.7, "PBEsol": 290.63}, "shifts": [{"from": "free Mo(NtBu)2(NMe2)2's C bonded to 3 H and C", "eV": {"r²SCAN": 0.77, "HSE06": 0.78, "PBEsol": 0.72}, "initial-state_part_in_r²SCAN_eV": 1.23, "final-state_part_in_r²SCAN_eV": -0.46}], "in_r²SCAN": {"bader_charge_without_and_with_the_hole_e": [0.02, -1.08], "species'_gain_of_bader_electrons_with_the_hole": 0.04, "range_of_the_like_atoms'_initial-state_shifts_from_this_one_eV": [-0.21, 0.19], "correction_for_the_hole's_images_already_included_eV": 2.59}}, {"line": "Si 2p3/2", "atom": "Si8", "which_is": "surface Si bonded to 3 O and F, and to N of the species", "atoms_like_it_with_itself": 1, "bond_lengths_ang": {"O": [1.66, 1.66, 1.75], "F": [1.67], "species N": [1.93]}, "height_over_the_clean_face's_outermost_heavy_atom_ang": -0.9, "binding_energy_eV": {"r²SCAN": 109.2, "HSE06": 109.27, "PBEsol": 108.9}, "shifts": [{"from": "the substrate's own line", "eV": {"r²SCAN": -0.31, "HSE06": -0.29, "PBEsol": -0.35}, "initial-state_part_in_r²SCAN_eV": 0.08, "final-state_part_in_r²SCAN_eV": -0.39}], "in_r²SCAN": {"bader_charge_without_and_with_the_hole_e": [3.22, 3.3], "correction_for_the_hole's_images_already_included_eV": 2.4}}], "agreement_of_the_functionals": {"shifts_whose_sign_they_agree_on": 8, "shifts_whose_sign_they_disagree_on": 0, "their_mean_span": "0.07 eV, or 8% of the shifts' mean size"}, "clean_face's_top_atoms'_binding_energies_in_r²SCAN_eV": ["Si bonded to F and 3 O, 1.6 Å deep: 109.78", "Si bonded to 2 F and 2 O, 1.5 Å deep: 110.30", "Si bonded to 4 O, 2.1 Å deep: 109.64"], "structure": {"about": "In Å, with z along the outward normal. The atoms with lines are numbered, and the rest of the species and the slab's nearest atoms follow.", "cell_ang": [[12.048, 0.0, 0.0], [-0.184, 12.041, 0.0], [0.0, 0.0, 27.0]], "atoms": ["Mo1 0.00 0.00 0.00", "N2 -2.11 0.59 -0.37", "C3 2.37 1.71 -0.77", "N4 1.50 0.59 -1.09", "N5 0.17 -1.73 0.11", "C6 0.55 -3.09 0.38", "C7 1.84 -3.10 1.19", "Si8 -2.04 0.98 -2.26", "C -0.58 -3.78 1.15", "C 0.78 -3.79 -0.97", "H -1.51 -3.76 0.57", "H -0.76 -3.27 2.10", "H -0.32 -4.82 1.35", "H 1.63 -3.35 -1.49", "H 0.98 -4.85 -0.81", "H -0.11 -3.70 -1.60", "H 1.69 -2.63 2.17", "H 2.63 -2.56 0.66", "H 2.17 -4.13 1.35", "C -0.10 -0.29 3.69", "C 0.63 0.82 2.94", "C 0.22 2.19 3.48", "C 2.15 0.64 3.06", "N 0.29 0.77 1.54", "H -1.18 -0.17 3.60", "H 0.18 -1.26 3.29", "H 0.16 -0.27 4.76", "H 0.73 2.99 2.93", "H -0.86 2.34 3.38", "H 0.48 2.28 4.54", "H 2.45 -0.32 2.65", "H 2.45 0.69 4.11", "H 2.67 1.43 2.51", "C 2.11 -0.27 -2.09", "H 2.60 2.28 -1.68", "H 1.90 2.38 -0.06", "H 3.33 1.36 -0.35", "H 2.38 0.32 -2.98", "H 1.43 -1.06 -2.40", "H 3.03 -0.72 -1.70", "C -2.96 -0.59 -0.07", "C -2.59 1.70 0.47", "H -2.71 -1.42 -0.73", "H -4.02 -0.33 -0.19", "H -2.81 -0.92 0.96", "H -1.92 2.56 0.38", "H -2.63 1.39 1.52", "H -3.59 2.00 0.15", "O -3.68 1.17 -2.36", "O -1.25 2.41 -1.92", "F -1.08 -0.39 -2.24", "O -1.86 0.96 -4.00", "F -2.49 -4.38 -1.61", "O 0.47 1.95 -3.77", "O 0.17 -0.67 -4.80", "F -4.39 -1.20 -2.90", "F -6.09 0.40 -1.86", "O 0.76 4.22 -2.53", "Si -0.36 3.16 -3.04", "Si -0.39 0.87 -4.67", "Si -4.90 0.30 -2.89", "O 2.60 1.75 -5.80", "F 5.55 9.65 -1.34", "O 3.02 5.47 -2.43", "O 2.52 3.98 -4.50", "Si 1.85 5.00 -3.44", "O 4.45 7.61 -2.43", "O 1.25 6.35 -4.14", "O -1.36 4.06 -3.94"]}, "run_times": ["the ground state of a slab in VASP, in PBEsol and then r²SCAN and then HSE06, with its answer to a field (142 atoms): 1,205 s on 16 vCPUs (Intel Xeon).", "a core hole of a slab in VASP, in PBEsol and then r²SCAN and then HSE06, 8 runs (142 atoms): 658 to 1,042 s each on 16 vCPUs (AMD EPYC, Intel Xeon)."]}